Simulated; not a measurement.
{"formula": "Sc3NiRu2In3", "space_group": "P-62m", "property": "Mössbauer parameters", "of": {"nucleus": "99Ru"}, "method": {"name": "r²SCAN", "program": "our DFT code", "known_error": "In our tests its isomer shifts missed 11 measured ones by 0.06 mm/s on average, of a range of 1.9."}, "notes": ["The parameters are for atoms at rest. Velocities are for the γ ray of 89.4 keV. The coupling is eQVzz, for the excited level's tabulated quadrupole moment Q of +231 mb (Stone, IAEA, INDC(NDS)-0833, 2021).", "The isomer shift is against Ru metal, from the density at the nucleus by a straight line that is fitted to the measured shifts of 11 sites. Four of those are complex ions, which we calculated in salts of our own choice. We haven't compared this nucleus's calculated couplings with measured ones.", "Spin–orbit coupling is left out, which can move the gradients at and beside In. In our tests it moved some heavy elements' by next to nothing, and Bi's in Bi₂Se₃ by over half."], "values": {"sites": {"Ru": {"isomer_shift_mm_per_s": -0.18, "quadrupole_coupling_mm_per_s": 0.33, "Vzz_1e21_V_per_m2": 4.31, "asymmetry": 0, "Vzz_axis": "along c"}}}, "structure": {"cell": {"a": 7.484, "c": 3.384}, "sites": [["Sc", "3f", 0.4018, 0, 0], ["Ni", "1a", 0, 0, 0], ["Ru", "2d", "1/3", "2/3", 0.5], ["In", "3g", 0.737, 0, 0.5]], "relaxed_in": "r²SCAN", "starting_structure": "a calculated one from the Alexandria database"}, "ground_state": {"method": "r²SCAN", "program": "our DFT code", "energy_above_hull_meV_per_atom": 62, "magnetic_order": "none"}, "repeats": [{"of": "a Mössbauer calculation", "report": ["Mössbauer parameters of ⁹⁹Ru, by VASP in r²SCAN, for the crystal at rest and without moments. Every atom is held where it was in our DFT code's calculation of the quadrupole splitting.", "Ru: quadrupole coupling eQVzz +0.35 mm/s, from Vzz = +4.55 along c and η = 0.", "Vzz is in 10²¹ V/m², and the coupling is for Q = +231 mb, which is the excited level's.", "Spin–orbit coupling is left out, which can move the gradients at and beside In.", "By ABINIT in r²SCAN, with every atom held where it was in our DFT code's calculation, the isomer shift of ⁹⁹Ru is −0.22 mm/s at Ru. ABINIT freezes the core electrons, so it has a straight-line calibration of its own, which misses 11 measured sites by 0.06 mm/s on average.", "ABINIT's shift is for our DFT code's structure, and comes from a line of its own, fitted to nearly the same measured crystals. The number of sites follows from the structure, which the repeat holds, so it isn't checked."]}], "notes_on_the_results": {"notes": ["By Löwdin's projections, Ru's d orbitals hold 7.61 electrons, and dxy + dx²−y² − (dxz + dyz)/2 − dz² is +0.01, with z along the axis of Vzz. These counts move charge from anions to cations, so they compare only between sites with like neighbours, and to about 0.03 electron. A positive imbalance makes Vzz more positive, but uneven p orbitals, which aren't counted, often outweigh it."]}, "run_times": {"this_property": ["Our DFT code, r²SCAN single point with electric field gradients (9 atoms, 2,904 k-points): 40 s on 16 vCPUs (Intel Xeon).", "Our DFT code, r²SCAN single point with electric field gradients (9 atoms, 1,539 k-points): 96 s on 4 vCPUs (Intel Xeon).", "Our DFT code, r²SCAN single point (9 atoms, 735 k-points): 58 s on 4 vCPUs (Intel Xeon).", "Together these used 21 vCPU-minutes."]}}